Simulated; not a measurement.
{"formula": "Mg3CdTe4", "space_group": "P-4m2", "property": "point defect", "of": {"defect": "Li on Mg's site", "site": ["Mg", "2f", 0.5, 0.5, 0.2484]}, "method": {"name": "r²SCAN+rVV10 supercell at one k-point, searched from several starting structures in PBEsol, corrected for its size, and set against HSE06's band edges", "program": "VASP 6.6.1, with our DFT code for the band edges and the permittivity, and pydefect 0.10.1 for the correction", "known_error": "Twenty-four acceptors' levels were 0.26 eV from measured ones on average, and mostly too deep, and localised holes were up to 0.8 eV too deep; formation energies were 0.5 eV off for Schottky and Frenkel pairs, nearly all in halides, and a like calculation of neutral oxygen vacancies was 0.8 eV off."}, "notes": ["The remaining notes are on the crystal's structure and ground state.", "The gap in r²SCAN+rVV10 is typically 20 to 30% too narrow, by our tests.", "With spin–orbit coupling a gap in r²SCAN+rVV10 is usually too narrow, so it needn't be nearer the real one than the gap without."], "caution": "Some of these results are doubtful; see the notes after them.", "structure": {"cell": {"a": 4.571, "c": 12.894}, "sites": [["Mg", "1a", 0, 0, 0], ["Mg", "2f", 0.5, 0.5, 0.2484], ["Cd", "1d", 0, 0, 0.5], ["Te", "2g", 0, 0.5, 0.1243], ["Te", "2g", 0, 0.5, 0.6285]], "relaxed_in": "r²SCAN+rVV10", "starting_structure": "a calculated one, made by putting other elements into a structure from the Materials Project or the Crystallography Open Database and relaxing it with the learned potential PET-OMat"}, "values": {"host_band_gap_eV": 2.77, "stable_charges": [0, -1], "further_charges_may_be_stable": true, "transition_levels": [{"charges": "0/-1", "above_valence_band_eV": 0.55, "below_conduction_band_eV": 2.22}], "formation_energy_with_fermi_level_at_valence_band_top_eV": {"+1": 1.11, "0": 1.0, "-1": 1.56}, "formation_energy_with_fermi_level_in_mid_gap_eV": 0.17, "growth_for_these_energies": {"favours_the_defect": "most", "chemical_potentials_from_elements_at_0_K_eV": {"Li": -1.72, "Mg": -1.97}, "in_equilibrium_with": ["solid CdTe from the Materials Project", "solid Li₂Te from the Materials Project", "solid MgTe₂ from the Materials Project"]}, "unpaired_electrons": {"0": 1, "-1": 0}, "capture_of_a_carrier": {"charge_before": 0, "captures": "electron", "zero_phonon_line_eV": 2.22, "relaxation_energy_eV": 0.46, "mean_phonon_energy_meV": 21, "huang_rhys_factor": 21.4, "classical_barrier_to_nonradiative_capture_eV": 1.7, "emission_peak_if_radiative_eV": 1.76, "emission_width_at_300_K_eV": 0.37}}, "ground_state": {"method": "r²SCAN+rVV10", "program": "our DFT code", "energy_above_hull_meV_per_atom": 2, "magnetic_order": "none"}, "notes_on_the_results": {"notes": ["Charges from +1 to −1 were calculated, in a supercell of 48 atoms whose images lie 10.2 Å apart. There, at one mean-value k-point, away from Γ, VASP relaxed nine defect structures with PBEsol, and then, with r²SCAN+rVV10, the best at each charge that the defect held. A relaxation stops, often at its first step in the second functional, once it is predicted to gain under 4 meV more in the first or 8 meV in the second, and that gain is counted. One that runs out of steps may have up to 50 meV left. The size correction (after Kumagai and Oba) uses a static permittivity of 7.8 to 7.9 by axis. Of two sites it is on the one that is lowest at a charge of −1, by 0.01 eV in PBEsol. Its other charges were started only there, and on another site its levels may differ.", "Aligned by the mean electrostatic potential, HSE06's valence-band top lies 0.27 eV below r²SCAN+rVV10's, and its conduction-band bottom 0.06 eV above r²SCAN+rVV10's, whose gap is 2.44 eV with the supercell's settings. These values leave out spin–orbit coupling, which narrows the ground state's gap by 0.25 eV. Unless it is said below, a deep level stays put while those edges move, so its depth changes by that edge's shift.", "At the level (0/−1) the hole is localised on a single Te (one with 2 Cd, 1 Li and 1 Mg neighbours), though it is at the point of spreading. Its energy is taken from the orbital that it empties, in the distorted cell with that orbital filled, since r²SCAN would spread it out, and moves with the valence-band top from r²SCAN to HSE06. It isn't known whether the defect can turn positive, since no starting structure put a second hole into the first one's distortion.", "At a charge of −1, it has 4 Te at 2.73 Å, where Mg had 4 Te at 2.79 Å. At a charge of 0 the defect has the localised hole. 58% of its orbital is on one Te, with 18% in all on two more Te, up to 4.7 Å away. The first Te's bond to Li, of 2.72 Å, lengthens by 0.55 Å, its bond to Mg, of 2.75 Å, lengthens by 0.08 Å, and its 2 bonds to Cd, of 2.79 Å, lengthen by 0.06 Å. The Te moves 0.40 Å relative to those neighbours.", "At a charge of +1 it or the atoms near it can rearrange, but the best such structure that was found misses being stable by 0.11 eV where it comes nearest: it has 4 Te at 2.62 to 2.82 Å, where Mg had 4 Te at 2.79 Å, and lies 0.6 Å off the site, and 2 Te atoms have moved 0.9 Å off their sites.", "These energies put the crystal 2 meV per atom above its competing phases of other formulas, which is within the functional's error, so it is taken as level with them, which narrows the chemical potentials' range or fixes them.", "At a charge of 0 the defect can capture an electron from the conduction-band bottom, which frees 2.22 eV. The atoms then move, by 5.3 amu^½ Å in mass-weighted distance, and give 0.46 eV to phonons, so the emission peaks at 1.76 eV. Of that relaxation, 0.09 eV is the correction for the cell's size, mostly for the ions' polarisation beyond it. The motion and its forces are only those within the cell. By the forces that set off that motion, the phonons' mean energy is 21 meV, and so the Huang–Rhys factor is 21. That makes the band 0.23 eV wide at half its height in the cold, and 0.37 eV at 300 K. The two states' parabolas cross 1.7 eV up, which is the classical barrier to capture without light. Any error in HSE06's gap passes into these energies. Stiff modes rule the phonons' mean energy, so the Huang–Rhys factor is a lower bound. In our tests in GaN, this method's emission peaks were 0.15 to 0.9 eV too low.", "With the Fermi level less than 1.21 eV below the conduction-band bottom its energy is below zero, so it would form until it had pushed the Fermi level back.", "Only the nearest neighbours are listed, so longer bonds may be left out. HSE06 often makes so wide a gap too narrow, by a few tenths of an eV or, in the widest, by over 2 eV, so levels may lie further from one edge or both than is given, and one just inside the true gap may be missed. The edges' error also passes into the formation energies of charged states, and of those with a shallow or localised carrier."]}, "run_times": {"this_property": ["Our DFT code, r²SCAN single point, 2 runs (8 atoms): 7 s (32 k-points) and 13 s (128 k-points) on 4 vCPUs (Intel Xeon).", "Our DFT code, r²SCAN single point with band energies, 3 runs (8 atoms): from 9 s (32 k-points, bands at 3 k-points) to 15 s (147 k-points, bands at 4 k-points) on 4 vCPUs, summing to 38 s.", "Our DFT code, HSE06 single point with band energies (8 atoms, 36 k-points, bands at 2 k-points): 54 s on 16 vCPUs (AMD EPYC).", "Our DFT code, r²SCAN DFPT Γ-point phonons, permittivity and Born charges with their ground state (8 atoms, 72 k-points, further k-points of its own for the field's response): 49 s on 16 vCPUs (AMD EPYC).", "pydefect, finite-size charge corrections, 15 runs: 2 to 3 s each on 4 vCPUs (AMD EPYC), summing to 31 s.", "Its runs, timed or not, include those on the perfect crystal, and any on an element, but not those behind its hull of competing phases."]}}